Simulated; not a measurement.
{"formula": "Co3GeN", "space_group": "Cmcm", "property": "magnetic ordering temperature, exchange couplings and magnons", "method": {"name": "r²SCAN linear response, with a classical Monte Carlo", "program": "The DFT code and UppASD 6.0.2"}, "notes": ["The spins are turned slightly, with all the electrons free to relax, and the energy is mapped on E = −Σ J e·e over pairs of unit vectors, so a positive J favours parallel spins.", "The model leaves out anisotropy, which can hold a collinear order against a small gain.", "The Curie–Weiss temperature is much rougher than an ordering temperature, and can have the wrong sign where couplings compete.", "A coupling's neighbours are the number of such pairs that an atom of its first site has, on average.", "An element's sites are numbered as they come in the structure.", "The remaining notes are on the crystal's structure and ground state.", "r²SCAN can give a metal moments that are too large, or that the real one lacks, and can choose the wrong order.", "r²SCAN puts the magnetic metals Cr, Fe and Co too low in energy beside many of their compounds, so this crystal's energy above the hull may be too high."], "caution": "Some of these results are doubtful; see the notes after them.", "structure": {"cell": {"a": 2.738, "b": 10.195, "c": 7.367}, "sites": [["Co", "4c", 0, 0.0283, 0.25], ["Co", "8f", 0, 0.3658, 0.0293], ["Ge", "4c", 0, 0.7479, 0.25], ["N", "4a", 0, 0, 0]], "relaxed_in": "r²SCAN", "starting_structure": "a calculated one from the Open Quantum Materials Database"}, "values": {"curie_temperature_K": null, "mean_field_temperature_K": null, "curie_weiss_temperature_K": -302, "model_keeps_the_order": false, "magnon_bandwidth_meV": null, "mean_spins_with_what_they_induce_μB": {"Co1": 0.81, "Co2": 0.86}, "chief_couplings": [{"pair": "Co1–Co2", "distance_Å": 2.7, "neighbours": 2, "spins": "opposed", "J_meV": -21.7}, {"pair": "Co1–Co2", "distance_Å": 2.7, "neighbours": 4, "spins": "half opposed", "J_meV": -9.1}, {"pair": "Co1–Co2", "distance_Å": 2.7, "neighbours": 2, "spins": "parallel", "J_meV": -1.5}, {"pair": "Co1–Co1", "distance_Å": 2.74, "neighbours": 2, "spins": "parallel", "J_meV": 6.6}, {"pair": "Co1–Co1", "distance_Å": 3.73, "neighbours": 2, "spins": "parallel", "J_meV": -7.8}, {"pair": "Co2–Co2", "distance_Å": 2.74, "neighbours": 1, "spins": "parallel", "J_meV": 39.6}, {"pair": "Co2–Co2", "distance_Å": 2.74, "neighbours": 1, "spins": "parallel", "J_meV": -5.0}, {"pair": "Co2–Co2", "distance_Å": 2.77, "neighbours": 3, "spins": "opposed", "J_meV": -12.7}, {"pair": "Co2–Co2", "distance_Å": 3.25, "neighbours": 1, "spins": "opposed", "J_meV": -27.8}, {"pair": "Co2–Co2", "distance_Å": 3.9, "neighbours": 2, "spins": "opposed", "J_meV": -10.0}]}, "ground_state": {"method": "r²SCAN", "program": "dft", "energy_above_hull_meV_per_atom": 123, "magnetic_order": "ferrimagnetic"}, "notes_on_the_results": {"notes": ["In this calculation it is a metal.", "All of one atom's couplings add up to: Co1 +47.6, Co2 +162 meV. In such a sum each counts as positive where it favours this order. The model fades them out between 12 and 24 Å, and each sum is of the faded ones, though the chief couplings are given whole. Pairs that the crystal's symmetry relates have different couplings in this order, which no Heisenberg model on a rigid lattice would give. One cause may be that the order strains the cell, so that the pairs' lengths differ from those listed by up to 0.03 Å. The couplings are therefore averaged for all but the magnons, and then add up to: Co1 −15.7, Co2 +130 meV. In the model, parallel spins lie 96 meV per spin above this order, with the structure held.", "Cooled in UppASD, the model ends in a spiral or canted state, 8.7 meV per spin below this order. That gain is 17.6% of the cooled state's energy. In that state the Co1–Co2 pairs at 2.70 Å that are parallel in this order have a mean cosine of −0.12, and the Co1–Co2 pairs at 2.70 Å that are opposed in this order have a mean cosine of −0.12.", "In a classical Monte Carlo (UppASD) the cooled state orders at 356 K, against 504 K in mean field. Since that state isn't the collinear order that was calculated, neither of its temperatures is given as a value. Couplings from small turns may not hold so far from the calculated order, so they suggest only that turning some spins would lower it. Pairs with the small moments of Co1 and Co2 carry 82% of the couplings. Such moments change their size as they turn, which the model leaves out, so the temperatures are rough.", "The response is on a k-mesh of 864 points, with a smearing of 0.1 eV.", "A metal's distant couplings converge slowly. In our test on 142 metals of up to 16 atoms, by the force theorem, a k-mesh 1.5 times as fine, with the couplings faded out by 36 Å, changed the mean-field temperature by a median 1%. It changed those stiffnesses and magnon speeds that we would give as values by a median 3%, and one in ten by over 14%, and it reversed the order's stability against small turns in 9 of the metals.", "The remaining notes are on the crystal's structure and ground state.", "In its magnetic order, a distortion shifts atoms by up to 0.04 Å, which is averaged out in the structure that is given."]}, "run_times": {"this_property": ["r²SCAN single point (10 atoms, 144 k-points, spin-polarised, light settings): 15 s on 4 vCPUs (AMD EPYC).", "r²SCAN single point with exchange couplings (10 atoms, 864 k-points, spin-polarised): 18 min on 16 vCPUs (Intel Xeon).", "UppASD, classical Heisenberg Monte Carlo temperature scan with the model's ground state and spin waves (6 spins and 10,106 couplings per cell, supercells of some thousands of spins): 12 min on 4 vCPUs (AMD EPYC).", "Together these used 5.6 vCPU-hours."]}}